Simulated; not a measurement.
{"formula": "V2Si4O11", "space_group": "P-1", "property": "orbital make-up of the electronic states", "method": {"name": "r²SCAN+U (U = 1 eV on V), with Löwdin's projections of the states", "program": "our DFT code", "known_error": "In our tests on eleven compounds of Cr to Ni, VASP's U, which acts on other orbitals than our DFT code's, gave the d states 1 to 9 points more of the valence edge, in one made the lowest empty state another band's, and moved the d states' centre up by up to 0.4 eV and the anion's p down by up to 0.6 in the five where those were compared, while another choice of orbitals often changes a share by 10 to 60% of itself."}, "notes": ["Our DFT code projects the states on free atoms' orbitals, made orthogonal by Löwdin's method, and our own script averages over energy, so counts and shares are approximate.", "A shell's centre is the mean energy of the middle 80% of its filled states, over all its element's atoms, and its marks are the means around their 10% and 90% points. Its count includes its share of the bonds, so a formally empty shell has one too.", "What a shell has below the lowest energy that is counted, as in the 2s bands of N, O and F, is left out, so its count can be short.", "Energies are from the valence-band top, and states are counted down to −12 eV. A shell may have gaps between its marks, so its centre is a mean and needn't be a level. Weight in a distant band can pull a mark far out, and the centre too.", "The U lowers the filled states of the shell that it acts on and raises the empty ones, so these figures depend on its size.", "The shares of the highest filled and the lowest empty state are means over any states that are degenerate with them. Those within 0.3 eV can differ, since a flatter band nearby can outweigh that state.", "The rest of the states lies in shells that aren't named, such as most elements' outer s, or in no orbital, as between the atoms. Most metals' empty p shells aren't projected on, so their neighbours' counts and shares take in part of that weight.", "The remaining notes are on the crystal's structure and ground state.", "In our tests on oxides, the gap in r²SCAN with a U missed measured ones by 0.5 eV on average, and was about as often too wide as too narrow.", "r²SCAN+U can choose the wrong magnetic order, or give one to a crystal that really has none."], "caution": "The crystal's structure or ground state is in some doubt; see the notes after the results.", "values": {"filled_shells": {"V 3d": {"electrons_per_atom": 3.1, "centre_eV": -2.24, "lower_mark_eV": -6.0, "upper_mark_eV": 0.0}, "Si 3p": {"electrons_per_atom": 0.9, "centre_eV": -6.23, "lower_mark_eV": -8.2, "upper_mark_eV": -3.7}, "O 2p": {"electrons_per_atom": 5.1, "centre_eV": -4.46, "lower_mark_eV": -7.7, "upper_mark_eV": -2.4}}, "shares_within_0.3_eV_of_the_valence_band_top_percent": {"V 3d": 69, "O 2p": 27, "Si 3p": 1, "the rest": 2}, "shares_within_0.3_eV_of_the_conduction_band_bottom_percent": {"V 3d": 81, "O 2p": 15, "Si 3p": 1, "the rest": 2}, "shares_of_the_highest_filled_state_percent": {"V 3d": 68, "O 2p": 29, "Si 3p": 1, "the rest": 2}, "shares_of_the_lowest_empty_state_percent": {"V 3d": 82, "O 2p": 14, "Si 3p": 2, "the rest": 2}}, "structure": {"cell": {"a": 6.898, "b": 7.203, "c": 8.527, "alpha": 100.02, "beta": 102.67, "gamma": 102.69}, "sites": [["V", "2i", 0.136, 0.3758, 0.1141], ["V", "2i", 0.3656, 0.6223, 0.8873], ["Si", "2i", 0.01, 0.2116, 0.7246], ["Si", "2i", 0.2789, 0.6205, 0.4801], ["Si", "2i", 0.2723, 0.9832, 0.1073], ["Si", "2i", 0.4494, 0.2242, 0.7124], ["O", "2i", 0.073, 0.4147, 0.8741], ["O", "2i", 0.1398, 0.7713, 0.4405], ["O", "2i", 0.0883, 0.9652, 0.1978], ["O", "2i", 0.1959, 0.7972, 0.9474], ["O", "2i", 0.1736, 0.4215, 0.3369], ["O", "2i", 0.2071, 0.1626, 0.6811], ["O", "2i", 0.3003, 0.5878, 0.662], ["O", "2i", 0.3222, 0.2017, 0.0734], ["O", "2i", 0.4406, 0.581, 0.1299], ["O", "2i", 0.4999, 0.728, 0.453], ["O", "2i", 0.4732, 0.9565, 0.2311]], "relaxed_in": "r²SCAN+U (U = 1 eV on V)", "starting_structure": "a calculated one from the Alexandria database"}, "ground_state": {"method": "r²SCAN+U", "program": "our DFT code", "energy_above_hull_meV_per_atom": 89, "magnetic_order": "antiferromagnetic", "kind_of_order_is_decided_in_this_method": false}, "notes_on_the_results": {"notes": ["The remaining notes are on the crystal's structure and ground state.", "The magnetic order is undecided, since the lowest states are too close to rank with confidence.", "The gap depends on the order: in r²SCAN+U and on the same k-points, another state, with a net moment of 4.0 μB per formula unit, has a gap that is 0.16 eV narrower.", "The electrons with a U may settle in several states, and this is the lowest that a search found in this cell."]}, "run_times": {"this_property": ["Our DFT code, r²SCAN+U single point with density of states (34 atoms, 48 k-points, 504-point k-mesh for the density of states, spin-polarised): 6.9 min on 16 vCPUs (AMD EPYC)."]}}